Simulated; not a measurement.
{"formula": "PtCuZn2", "space_group": "P4/mmm", "property": "optical response and colour of a metal", "method": {"name": "r²SCAN", "program": "dft", "known_error": "In our tests on 21 metals, its reflectance near 633 nm missed the measured one by 4 percentage points in the median, but by 19 to 28 in copper, TiN and AuAl₂, and in an earlier test by 38 in VN."}, "notes": ["The spectrum is that of independent particles, without local fields or spin–orbit coupling. The free electrons' damping isn't calculated, but taken as 0.1 eV. The transitions between bands are smeared by 0.1 eV, and their lifetimes, which would smooth peaks and dips, are left out.", "A reflectance is a flat surface's at normal incidence, and the colour is that of its mirror reflection in daylight. They and ε are means over polarisations. The film is free-standing and has that mean ε, and the sunlight is AM1.5G. The sphere is far smaller than the wavelength, and a value for a range is a mean over photon energy. The dip is the lowest clear local minimum from 390 to 750 nm, and its place is only rough.", "r²SCAN puts the filled d bands of Cu too high, so any transitions from them begin too low, in a true metal by some tenths of an eV.", "The lowest plasmon is taken as the first energy at which ε₁ rises through zero with an ε₂ under 2, or under 5 if that zero is sharp. The strongest peak of energy loss can lie far higher. Over 8 eV ε₁ often grazes zero, so the plasmon can be many eV wide, and another zero could have counted. Its energy hasn't been tested against measurement."], "caution": "The crystal's structure or ground state is in some doubt; see the notes after the results.", "structure": {"cell": {"a": 3.835, "c": 3.644}, "sites": [["Pt", "1a", 0, 0, 0], ["Cu", "1c", 0.5, 0.5, 0], ["Zn", "2e", 0, 0.5, 0.5]], "relaxed_in": "r²SCAN", "starting_structure": "a calculated one from the Open Quantum Materials Database"}, "values": {"unscreened_plasma_energy_of_free_electrons_eV": 7.95, "least_unscreened_plasma_energy_over_polarisations_eV": 7.43, "polarisation_of_plasmon_and_onset": "along c", "lowest_plasmon_eV": 15.05, "interband_onset_eV": null, "reflectance_percent": {"450 nm": 44, "550 nm": 59, "633 nm": 77, "650 nm": 79}, "permittivity_at_633_nm": {"ε1": -11, "ε2": 6.3}, "dip_in_reflectance": {"wavelength_nm": 480, "reflectance_percent": 41}, "interband_ε2": {"0.5 eV": 54, "0.75 eV": 39, "1 eV": 19, "1.25 eV": 11, "1.5 eV": 7.3, "2 eV": 5.4, "3 eV": 11, "5 eV": 7.4}, "plasmonic_quality_−ε1/ε2_at_633_nm": 1.8, "colour_CIELAB": {"L*": 82, "a*": 11, "b*": 17, "C*": 20}, "sunlight_absorbed_by_an_opaque_piece_percent": 25, "daylight_through_a_10_nm_film_percent": 49, "width_of_hyperbolic_range_eV": 0.0, "absorption_of_a_small_sphere_in_water_um2_per_um3": {"400 to 700 nm": 25, "700 to 1350 nm": 2.2}, "mean_interband_ε2_from_800_to_2500_nm": 24}, "ground_state": {"method": "r²SCAN", "program": "dft", "energy_above_hull_meV_per_atom": 14, "magnetic_order": "none"}, "notes_on_the_results": {"notes": ["The free electrons' plasma energy is 7.95 eV (7.4 across c and 8.9 along c). The plasmon is given for light polarised along c, where the crystal conducts best. With the transitions between bands, the lowest plasmon lies at 15.05 eV, where that polarisation's ε₁ rises through zero and ε₂, with the free electrons' part, is 1.4.", "Up to 8 eV, the mean ε₂ of the transitions between bands has a local peak of 11 at 3.0 eV. For light polarised along c, the ε₂ of the transitions between bands is already over 1 at 0.3 eV, the lowest energy that is looked at, so no onset is given. A clear window, in which it stays under 1 just above the plasmon, is looked for only where the plasmon lies under 5 eV.", "At 633 nm, by axis, ε is −9.8 + 7.4i across c and −15 + 4.2i along c. Depending on the polarisation, it reflects 71% across c and 87% along c, a contrast of 16 points.", "Between 0.5 and 5 eV, a small sphere of it in water absorbs with its most prominent peak at 2.34 eV, where its cross-section for each volume is 40 μm² per μm³ and ε is −4.6 + 5.2i for the polarisation that absorbs most. By 5 eV that cross-section has risen further, to 64. The sphere's plasmon needs ε₁ near −3.5 and a small ε₂.", "From 2.56 eV to 2.79 eV, ε₁ is negative for one polarisation and positive for another. But to count as hyperbolic it has to be larger in size than ε₂ in both, and no such range is 0.05 eV wide. Within that stretch it comes nearest at 2.67 eV, where ε is 0.43 + 9.8i across c and −1.0 + 10i along c.", "The remaining notes are on the crystal's structure and ground state.", "The crystal lies 14 meV per atom above another structure of this formula, one from Alexandria in space group I4/mmm."]}, "run_times": {"this_property": ["r²SCAN single point with independent-particle optics (4 atoms, 1,024 k-points, 55 bands, k·p interpolation between the k-points): 58 s on 4 vCPUs (Intel Xeon)."]}}